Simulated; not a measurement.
{"property": "formation energy and charge levels of a defect in a 2D semiconductor or insulator", "host": "monolayer WSe₂ (2H)", "formula": "WSe2", "defect": "Rh on a site of Se", "symbol": "Rh_Se", "series": ["Atoms on a site of Se, in monolayer WSe₂, with what is put in changing", "Monolayers with Rh on the site of an anion, with the host changing"], "method": "Plane-wave PAW DFT in our DFT code, on a free-standing monolayer that repeats only in its plane, with no symmetry and no vibrations. r²SCAN+rVV10 made 60 rough relaxations in a cell of 48 sites at one k-point, from different sites, remade bonds, random moves and net spins, and from the lowest neutral shapes among 120 relaxations in a learned potential. The search had no starts from the learned potential PET-MAD. In 3,051 other cases its starts gave a neutral form over 0.1 eV (4% of a typical gap) below the other first starts' in 1.0%, and such a form of another defect in 2.4%. That test covered only neutral states. r²SCAN+rVV10 relaxed the lowest few at each charge in the main cell of 108 sites at Γ, and HSE06, which has no dispersion here, relaxed the lowest few of those, and each charge's shape at the next. r²SCAN+rVV10 also tried HSE06's lowest. rev-vdW-DF2 relaxed only r²SCAN+rVV10's lowest, or failing that HSE06's. Each of these three functionals has its own lattice, which is held. Forces were brought under 0.025 eV/Å. The charges from −2 to +2 were tried. The screened hybrid is a single point on HSE06's structure. It is r²SCAN with a share of exact exchange that follows the sheet's calculated screening, from 6% at short range to 100% at long range. Spin–orbit coupling is only in the values that name it, which are single points with any moment along the normal. Each listed charge's lowest state in the main cell was tested by our DFT code's search for lower electronic states. A charged cell is corrected to a lone defect by our own form of the dielectric-slab correction (after Komsa and others, Phys. Rev. X 4, 031044), with r²SCAN+rVV10's static polarisabilities and the far atoms' potentials.", "lab_check_and_known_error": "This kind missed its lab check for levels, sites and ionisation energies, and passed it for the type of doping. The levels were measured by tunnelling in Mo and W dichalcogenides on substrates, while these sheets are free, and are themselves uncertain by 0.1 to 0.35 eV. With spin–orbit shifts added, HSE06's one-electron levels missed 21 measured depths by 0.30 eV on average (14% of the gap, against a mark of 10%), mostly by being shallower, and ordered 87% of clearly different pairs rightly. Its charge transition levels missed 12 by 0.29 eV (15%), the screened hybrid's by 0.27 (14%), and both ordered only 55% rightly. HSE06 had the measured type of doping in 24 of 26 cases, and the site, shape or spin in 10 of 14, some of them measured on thicker crystals, and two hosts' ionisation energies missed by 3% on average. Before doubtful measurements were set aside those were 25 of 29, 10 of 15 and, for three hosts, 6%. No formation energy was checked against a measurement. In r²SCAN+rVV10, and mostly in Mo and W dichalcogenides, a cell about twice as large moved formation energies and levels by 0.02 eV on average (under 1% of the mean energy or gap), though a shallow carrier's can move by 0.2. In that functional VASP repeated 49 formation energies to 0.02 eV on average (0.7% of their mean size), and 99 levels to under 0.01 eV (0.3% of the gap). In 59 cases from across this kind, a search with three times the starts found an HSE06 state that was over 0.1 eV lower (4% of a typical gap) at 10 of 195 charges, by up to 0.85 eV, though at none in a Mo or W dichalcogenide.", "definitions": "A defect counts as named while its guests stay near their sites and no other atom leaves its own by most of a bond. Other defects of the same atoms, such as swaps, weren't searched in full. Charge transition levels are thermodynamic, between the lowest shapes and spins found at each charge, and include the weakly screened energy of charging a sheet in vacuum. Of the band gaps, only the screened hybrid's and G₀W₀'s have that energy too, so a level just beyond another method's edge (a negative depth) can be inside a free sheet's gap. The screened hybrid's depths can be a few tenths of an eV too large, as its gap is mostly wider than G₀W₀'s and lacks spin–orbit coupling. A substrate or a dielectric would narrow the gap, and make donors and acceptors shallower. A carrier spreads over the cell if its mean weight on the outer half of the atoms is over 60% of that on all. A charge that is only such a carrier isn't counted, and a method that doesn't hold a charge has no value for its levels. A defect that is positive at mid-gap acts as a donor, and one that is negative as an acceptor, while a neutral one may still be a deep trap. There two charges are given where a level lies within 0.1 eV, and a neutral defect's spread carrier counts as given up. The screening length is 2π times the in-plane polarisability. One-electron levels are Kohn–Sham eigenvalues above that method's valence band, aligned by the far atoms with no charge correction. They're among the ten bands on either side of the last filled one, less those that spread over the cell. Without spin or spin–orbit coupling each holds two electrons. HSE06's solid reservoirs have r²SCAN+rVV10's cells, which are scaled to its own minimum unless they hold layers, chains or molecules. In a limit that is rich in one of the host's elements, the monolayer sets the other's, and no further compound is considered. A method in which the monolayer is unstable against its elements has no such limits. Heights count from the bent sheet, and nearest atoms are in Å from the defect's middle, with z along the normal. Moments are Hirshfeld's. A small v is a vacancy.", "notes": ["HSE06 suits metals poorly, so its formation energies that rest on metallic Rh are less sure, though the levels don't rest on that. In HSE06, r²SCAN+rVV10 and rev-vdW-DF2 that metal has a cohesion of about 4.4, 5.8 and 6.1 eV an atom.", "Rh_Se(+1) is counted, in r²SCAN+rVV10 and the runs that start from it, with another shape. There: One Rh lies 0.09 Å inwards from a site of Se, with 3 W at 2.51 Å.", "At the charge +2, HSE06 didn't hold a further hole at the defect.", "At the charge -2, r²SCAN+rVV10 didn't hold a further electron at the defect.", "In the screened hybrid the charge +1 is stable over less than 0.15 eV, which is within the method's error."], "host_values": {"lattice_constants_Å": {"HSE06": [3.287], "r²SCAN+rVV10": [3.299], "rev-vdW-DF2": [3.304]}, "bonds_in_HSE06_Å": {"W–Se": [2.52]}, "band_gap_eV": {"HSE06": 2.08, "screened hybrid": 2.58, "r²SCAN+rVV10": 1.7, "rev-vdW-DF2": 1.6, "r²SCAN+rVV10 with spin–orbit coupling": 1.41, "G₀W₀ from r²SCAN, on HSE06's structure": 2.35}, "valence_band_from_the_vacuum_eV": {"HSE06": -5.47, "screened hybrid": -5.77, "r²SCAN+rVV10": -5.34, "rev-vdW-DF2": -5.31, "r²SCAN+rVV10 with spin–orbit coupling": -5.09}, "static_screening_length_in_r²SCAN+rVV10_Å": 44.1, "formation_energy_eV_per_formula_unit": {"HSE06": -1.94, "r²SCAN+rVV10": -1.62, "rev-vdW-DF2": -1.48}}, "formation_energy_when_neutral_eV": {"from fcc Rh and solid Se (P3_121)": {"HSE06": 3.28, "r²SCAN+rVV10": 3.79, "rev-vdW-DF2": 3.65}, "on the two limits": "They are lower bounds, since a guest's own compounds with the host's elements may form first, which can raise them by several eV.", "W-rich, with Rh from fcc Rh": {"HSE06": 2.3, "r²SCAN+rVV10": 2.98, "rev-vdW-DF2": 2.91}, "Se-rich, with Rh from fcc Rh": {"HSE06": 3.28, "r²SCAN+rVV10": 3.79, "rev-vdW-DF2": 3.65}}, "charge_with_the_Fermi_level_at_mid_gap": {"HSE06": "0", "screened hybrid": "0", "r²SCAN+rVV10": "0 or -1", "rev-vdW-DF2": "0 or -1"}, "charges_stable_within_the_gap": {"HSE06": [0, -1], "screened hybrid": [1, 0, -1]}, "charge_transition_levels": [{"transition": "(+1/0)", "caution": "Some of these results are doubtful; see the notes after them.", "from_the_vacuum_eV": {"HSE06": -5.66, "screened hybrid": -5.63, "r²SCAN+rVV10": -5.5, "rev-vdW-DF2": -5.48, "r²SCAN+rVV10 with spin–orbit coupling": -5.4}, "above_the_valence_band_eV": {"HSE06": -0.19, "screened hybrid": 0.14, "r²SCAN+rVV10": -0.16, "rev-vdW-DF2": -0.16, "r²SCAN+rVV10 with spin–orbit coupling": -0.31}, "below_the_conduction_band_eV": {"HSE06": 2.27, "screened hybrid": 2.44, "r²SCAN+rVV10": 1.86, "rev-vdW-DF2": 1.76, "r²SCAN+rVV10 with spin–orbit coupling": 1.72}, "notes_on_the_results": {"caution": ["At the charge +1, r²SCAN+rVV10 has another shape or spin than HSE06, and rev-vdW-DF2 starts from that."]}}, {"transition": "(0/-1)", "from_the_vacuum_eV": {"HSE06": -4.25, "screened hybrid": -4.35, "r²SCAN+rVV10": -4.42, "rev-vdW-DF2": -4.55, "r²SCAN+rVV10 with spin–orbit coupling": -4.41}, "above_the_valence_band_eV": {"HSE06": 1.23, "screened hybrid": 1.42, "r²SCAN+rVV10": 0.92, "rev-vdW-DF2": 0.76, "r²SCAN+rVV10 with spin–orbit coupling": 0.68}, "below_the_conduction_band_eV": {"HSE06": 0.85, "screened hybrid": 1.16, "r²SCAN+rVV10": 0.78, "rev-vdW-DF2": 0.84, "r²SCAN+rVV10 with spin–orbit coupling": 0.73}}], "agreement_of_the_methods": "HSE06, r²SCAN+rVV10 and rev-vdW-DF2 agree on the sign of the formation energy from the elements, and span 0.51 eV, or 13% of the largest. HSE06, screened hybrid, r²SCAN+rVV10 and rev-vdW-DF2 agree on its charge at mid-gap, though a level lies close to there. From the vacuum, the 4 functionals' (+1/0) levels span 0.18 eV, or 9% of HSE06's gap. From the vacuum, the 4 functionals' (0/-1) levels span 0.30 eV, or 14% of HSE06's gap.", "states": [{"charge": 1, "method": "HSE06", "net_spin_μB": 2, "structure": "One Rh lies 0.23 Å outwards from a site of Se, with 3 W at 2.65 and 2.67 (×2) Å.", "largest_moments_μB": ["Rh 1.50", "W 0.10", "W 0.09", "W 0.09"], "Bader_charges_e": ["Rh -0.03"], "one_electron_levels_in_the_gap_eV": {"HSE06": ["1.55 (×2): up, empty, 59% on W, 27% on Se, 14% on Rh", "0.65 (×2): down, empty, 65% on Rh, 21% on W, 15% on Se", "1.65: down, empty, 59% on W, 27% on Se, 15% on Rh", "1.68: down, empty, 58% on W, 27% on Se, 15% on Rh"], "r²SCAN+rVV10 with spin–orbit coupling": ["0.06: empty", "0.12: empty", "1.05: empty", "1.14: empty", "1.17: empty", "1.24: empty"]}, "charge_correction_eV": 0.78, "nearest_atoms": ["Rh 0.00 0.00 1.82", "W 0.00 -1.79 -0.12", "W -1.57 0.93 -0.12", "W 1.59 0.94 -0.12", "Se 3.20 0.01 1.61", "Se -3.19 0.01 1.61", "Se -1.61 -2.75 1.60", "Se 1.62 -2.75 1.59", "Se 1.60 2.81 1.60", "Se -1.59 2.81 1.60", "Se 0.01 0.02 -1.84"], "next_states_found": [{"higher_by_eV": {"HSE06": 0.07}, "net_spin_μB": 2, "structure": "One Rh lies 0.13 Å sideways from a site of Se, with 3 W at 2.46 and 2.60 (×2) Å and 1 Se at 3.14 Å."}, {"higher_by_eV": {"HSE06": 0.21}, "net_spin_μB": 0, "structure": "One Rh lies 0.20 Å inwards and 0.57 Å sideways from a site of Se, with 4 W at 2.40 (×2), 2.80 and 3.48 Å and 2 Se at 2.78 Å."}]}, {"charge": 0, "method": "HSE06", "net_spin_μB": 1, "structure": "One Rh lies 0.17 Å outwards and 0.06 Å sideways from a site of Se, with 3 W at 2.58 and 2.66 (×2) Å.", "largest_moments_μB": ["Rh 0.90", "W 0.05"], "Bader_charges_e": ["Rh -0.23"], "one_electron_levels_in_the_gap_eV": {"HSE06": ["1.94 (×2): up, empty, 61% on W, 26% on Se, 14% on Rh", "1.53: down, empty, 64% on Rh, 21% on W, 16% on Se", "1.99 (×2): down, empty, 66% on W, 23% on Se, 12% on Rh"], "r²SCAN+rVV10 with spin–orbit coupling": ["0.39: empty", "1.27: empty", "1.33 (×2): empty"]}, "nearest_atoms": ["Rh 0.00 0.00 1.77", "W 1.53 0.89 -0.11", "W -0.03 -1.89 -0.10", "W -1.66 0.92 -0.10", "Se 1.52 2.75 1.60", "Se 3.15 -0.05 1.60", "Se -1.64 -2.80 1.61", "Se -3.26 -0.02 1.61", "Se 1.57 -2.82 1.60", "Se -1.67 2.77 1.60", "Se -0.07 -0.03 -1.79"]}, {"charge": -1, "method": "HSE06", "net_spin_μB": 0, "structure": "One Rh lies 0.05 Å outwards from a site of Se, with 3 W at 2.56 Å.", "Bader_charges_e": ["Rh -0.44"], "one_electron_levels_in_the_gap_eV": {"HSE06": ["0.27: filled, 48% on Rh, 31% on W, 21% on Se", "0.35 (×2): filled, 46% on Rh, 37% on W, 18% on Se"], "r²SCAN+rVV10 with spin–orbit coupling": ["0.22 (×2): filled", "0.28 (×2): filled", "0.39 (×2): filled"]}, "charge_correction_eV": 0.73, "nearest_atoms": ["Rh 0.00 0.00 1.66", "W 1.63 0.94 -0.08", "W 0.00 -1.88 -0.08", "W -1.63 0.94 -0.08", "Se 1.61 -2.79 1.62", "Se 3.22 0.00 1.62", "Se -1.61 -2.79 1.62", "Se -1.61 2.79 1.62", "Se 1.61 2.79 1.62", "Se -3.22 0.00 1.61", "Se 0.00 0.00 -1.74"]}], "run_times": ["r²SCAN+rVV10 single point in our DFT code (48 atoms): 18 s on 4 vCPUs (AMD EPYC).", "r²SCAN+rVV10 rough relaxations of the search, up to eight in turn, in our DFT code, 14 runs (48 atoms): 87 to 2,036 s each on 4 vCPUs (AMD EPYC 9755).", "relaxations with a learned potential, and not DFT (48 atoms): 2 s on one shared H100.", "r²SCAN+rVV10 single point in our DFT code, 5 runs (108 atoms): 36 to 219 s each on 16 vCPUs (AMD EPYC, AMD EPYC 9755).", "r²SCAN+rVV10 relaxation in our DFT code, 9 runs (108 atoms): 139 to 687 s each on 16 vCPUs (AMD EPYC 9755).", "HSE06 single point in our DFT code (108 atoms): 14 s on one H200.", "HSE06 relaxation in our DFT code, 9 runs (108 atoms): 12 to 52 s each on one H100.", "HSE06 search for a lower electronic state in our DFT code, 5 runs (108 atoms): 52 to 245 s each on one H100.", "r²SCAN+rVV10 search for a lower electronic state in our DFT code, 4 runs (108 atoms): 387 to 708 s each on 16 vCPUs (AMD EPYC 9755).", "screened hybrid single point in our DFT code (108 atoms): 24 s on one H100.", "screened hybrid single point with a search for a lower electronic state in our DFT code, 3 runs (108 atoms): 44 to 191 s each on one H100.", "rev-vdW-DF2 single point in our DFT code (108 atoms): 27 s on 16 vCPUs (AMD EPYC).", "rev-vdW-DF2 relaxation with a search for a lower electronic state in our DFT code, 3 runs (108 atoms): 134 to 284 s each on 16 vCPUs (AMD EPYC 9755, Intel Xeon 6975P-C).", "r²SCAN+rVV10 spin–orbit single point in our DFT code (108 atoms): 14 s on one H100.", "r²SCAN+rVV10 spin–orbit single point with a search for a lower electronic state in our DFT code, 3 runs (108 atoms): 20 to 50 s each on one H100."]}